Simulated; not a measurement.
{"formula": "CsRbMgPb", "space_group": "Ama2", "property": "spin–orbit splittings at the band edges", "method": {"name": "r²SCAN with spin–orbit coupling", "program": "dft", "known_error": "In our tests on 11 semiconductors with no atom heavier than tellurium, r²SCAN's split-off energies were typically 5% under the measured ones (in Carrier and Wei, arXiv:cond-mat/0403409), while its gaps are usually too narrow, and its spin splittings have had only one test against measurement (Sakano et al., arXiv:1205.3005)."}, "notes": ["The bands, and so the gap, were made self-consistent with spin–orbit coupling, with no atom moved.", "Coordinates of k are in the reciprocal axes of the conventional cell.", "The remaining notes are on the crystal's structure and ground state.", "The ground state's two gaps alone don't show whether spin–orbit coupling has inverted the bands.", "Without spin–orbit coupling, the gap in r²SCAN of a compound of Pb, Bi or Po can be far wider than the real one, as it is in PbTe and Bi₂Te₃.", "With spin–orbit coupling a gap in r²SCAN is usually too narrow, unless the bands are inverted, so it needn't be nearer the real one than the gap without."], "caution": "Some of these results are doubtful; see the notes after them.", "values": {"r²SCAN_gap_without_the_coupling_eV": 0.24, "r²SCAN_gap_with_the_coupling_eV": 0.13, "valence_top_at": "near k = (0.33, 0.46, 0)", "conduction_bottom_at": "near k = (0.01, 0, 0)", "valence_spin_splitting_meV": 82, "conduction_spin_splitting_meV": 11, "conduction_spin_splitting_coefficient_α_eV_Å": 0.6}, "structure": {"cell": {"a": 6.882, "b": 9.116, "c": 11.94}, "sites": [["Cs", "4b", 0.25, 0.1367, 0], ["Rb", "4b", 0.25, 0.1376, 0.3381], ["Mg", "4a", 0, 0, 0.6707], ["Pb", "4b", 0.25, 0.2471, 0.6649]], "relaxed_in": "r²SCAN", "starting_structure": "a calculated one from the Open Quantum Materials Database"}, "ground_state": {"method": "r²SCAN", "program": "dft", "energy_above_hull_meV_per_atom": 4, "magnetic_order": "none"}, "notes_on_the_results": {"notes": ["In so narrow a gap the coupling may have inverted the bands, which this calculation doesn't check.", "Without the coupling, neither edge is a threefold level that lies clear of the other bands, so no split-off energy is given.", "Spins at the valence edge: the band's two branches lie 82 meV apart. The edge is a valley away from the k-points at which time reversal makes them meet, so it has no linear coefficient. Of such points the band comes nearest to the edge at the zone-boundary point k = (0.5, 0.5, 0.5), 109 meV lower, near which its branches part by 2αk, with α of 0.72 eV Å roughly along [0 1 0], 0.66 along [1 0 0], and next to nothing at right angles to both.", "Spins at the conduction edge: the band's two branches lie 11 meV apart. The edge lies 0.009 Å⁻¹ from Γ, where time reversal makes them meet, and 2.6 meV lower than the band there. Near Γ they part by 2αk, with a linear coefficient α of 0.60 eV Å along [1 0 0], 0.16 along [0 1 0], and next to nothing at right angles to both. The spins mix Rashba's pattern with Dresselhaus's. Their component along any one axis makes up at most 89% of their squared length, with each direction of k weighted by its splitting squared. Rashba's pattern makes up 19% of the spins' squared length, with the same weights."]}, "run_times": {"this_property": ["r²SCAN+SOC single point with band energies (8 atoms, 36 k-points, with a search for the band edges over many further k-points): 52 s on 16 vCPUs (Intel Xeon)."]}}